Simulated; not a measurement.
{"formula": "AlSiP3", "space_group": "Pnma", "property": "infrared spectrum", "method": {"name": "r²SCAN, from the harmonic vibrations at Γ and the Born charges", "program": "dft", "known_error": "In our tests of r²SCAN on 200 measured infrared and Raman lines of 41 crystals, half of the frequencies were within 1.6% and nine in ten within 7%, soft ones worst, but no intensity was compared with a measurement."}, "notes": ["By symmetry, the optical modes are 7Ag + 5B1g + 7B2g + 5B3g, seen in Raman spectra alone; 9B1u + 7B2u + 9B3u, seen in infrared spectra alone; and 8Au, seen in neither.", "Only a few kinds of bond are examined in naming a mode's motion, so it may also stretch others.", "The lines are at their harmonic, transverse frequencies. Stability away from Γ wasn't calculated. Intensities are areas, averaged over directions and for a mole of the formula as it's written. A relative one has the largest as 100, and is null where symmetry forbids the line. Brackets give the direction of the field that is absorbed. Only the main shares of the kinetic energy are given."], "caution": "Some of these results are doubtful; see the notes after them.", "structure": {"cell": {"a": 5.886, "b": 9.886, "c": 6.114}, "sites": [["Al", "4a", 0, 0, 0], ["Si", "4c", 0.0001, 0.25, 0.4378], ["P", "4c", 0.1136, 0.25, 0.0878], ["P", "8d", 0.1101, 0.0588, 0.6068]], "relaxed_in": "r²SCAN", "starting_structure": "a measured one from the Crystallography Open Database"}, "values": {"infrared_active_lines": 25, "strongest_line_cm-1": 483, "its_intensity_km_per_mol": 464, "total_intensity_km_per_mol": 2765, "highest_polar_longitudinal_frequency_cm-1": 508, "lines": [{"frequency_cm-1": 121, "symmetry": "Au", "relative_intensity": null, "raman_active": false, "kinetic_energy": "P 67%, Al 27%"}, {"frequency_cm-1": 122, "symmetry": "B2u (∥ b)", "relative_intensity": 3, "raman_active": false, "kinetic_energy": "P 63%, Al 36%"}, {"frequency_cm-1": 140, "symmetry": "Au", "relative_intensity": null, "raman_active": false, "kinetic_energy": "Al 77%, P 23%"}, {"frequency_cm-1": 154, "symmetry": "Au", "relative_intensity": null, "raman_active": false, "kinetic_energy": "P 58%, Si 25%, Al 17%"}, {"frequency_cm-1": 154, "symmetry": "B3u (∥ a)", "relative_intensity": 0, "raman_active": false, "kinetic_energy": "P 53%, Al 32%, Si 15%"}, {"frequency_cm-1": 156, "symmetry": "B2g", "relative_intensity": null, "raman_active": true, "kinetic_energy": "P 61%, Si 39%"}, {"frequency_cm-1": 161, "symmetry": "Ag", "relative_intensity": null, "raman_active": true, "kinetic_energy": "P 55%, Si 45%"}, {"frequency_cm-1": 174, "symmetry": "B2u (∥ b)", "relative_intensity": 42, "raman_active": false, "kinetic_energy": "Al 56%, P 39%"}, {"frequency_cm-1": 176, "symmetry": "B1u (∥ c)", "relative_intensity": 4, "raman_active": false, "kinetic_energy": "Al 54%, P 31%"}, {"frequency_cm-1": 182, "symmetry": "B2u (∥ b)", "relative_intensity": 4, "raman_active": false, "kinetic_energy": "Al 60%, P 35%"}, {"frequency_cm-1": 183, "symmetry": "B1u (∥ c)", "relative_intensity": 0, "raman_active": false, "kinetic_energy": "P 58%, Al 27%"}, {"frequency_cm-1": 194, "symmetry": "B3u (∥ a)", "relative_intensity": 2, "raman_active": false, "kinetic_energy": "P 45%, Si 31%, Al 24%"}, {"frequency_cm-1": 199, "symmetry": "Au", "relative_intensity": null, "raman_active": false, "kinetic_energy": "P 64%, Al 32%"}, {"frequency_cm-1": 200, "symmetry": "Ag", "relative_intensity": null, "raman_active": true, "kinetic_energy": "P 57%, Si 43%"}, {"frequency_cm-1": 211, "symmetry": "B3u (∥ a)", "relative_intensity": 3, "raman_active": false, "kinetic_energy": "P 46%, Al 45%"}, {"frequency_cm-1": 218, "symmetry": "B1u (∥ c)", "relative_intensity": 2, "raman_active": false, "kinetic_energy": "P 52%, Al 35%"}, {"frequency_cm-1": 222, "symmetry": "B3u (∥ a)", "relative_intensity": 0, "raman_active": false, "kinetic_energy": "P 46%, Al 43%"}, {"frequency_cm-1": 229, "symmetry": "B1g", "relative_intensity": null, "raman_active": true, "kinetic_energy": "P 71%, Si 29%"}, {"frequency_cm-1": 239, "symmetry": "B2g", "relative_intensity": null, "raman_active": true, "kinetic_energy": "P 58%, Si 42%"}, {"frequency_cm-1": 252, "symmetry": "B1u (∥ c)", "relative_intensity": 24, "raman_active": false, "kinetic_energy": "Al 43%, P 43%"}, {"frequency_cm-1": 252, "symmetry": "B3g", "relative_intensity": null, "raman_active": true, "kinetic_energy": "P 64%, Si 36%"}, {"frequency_cm-1": 262, "symmetry": "Au", "relative_intensity": null, "raman_active": false, "kinetic_energy": "P 76%, Al 22%"}, {"frequency_cm-1": 262, "symmetry": "B3g", "relative_intensity": null, "raman_active": true, "kinetic_energy": "P 94%"}, {"frequency_cm-1": 265, "symmetry": "B2u (∥ b)", "relative_intensity": 92, "raman_active": false, "kinetic_energy": "P 74%, Al 25%"}, {"frequency_cm-1": 285, "symmetry": "B3u (∥ a)", "relative_intensity": 1, "raman_active": false, "kinetic_energy": "Al 60%, P 40%"}, {"frequency_cm-1": 289, "symmetry": "B1g", "relative_intensity": null, "raman_active": true, "kinetic_energy": "P 86%"}, {"frequency_cm-1": 302, "symmetry": "B2u (∥ b)", "relative_intensity": 15, "raman_active": false, "kinetic_energy": "P 51%, Al 39%"}, {"frequency_cm-1": 303, "symmetry": "Au", "relative_intensity": null, "raman_active": false, "kinetic_energy": "Al 67%, P 31%"}, {"frequency_cm-1": 304, "symmetry": "B3g", "relative_intensity": null, "raman_active": true, "kinetic_energy": "P 99%"}, {"frequency_cm-1": 314, "symmetry": "B1u (∥ c)", "relative_intensity": 46, "raman_active": false, "kinetic_energy": "Al 60%, P 29%"}, {"frequency_cm-1": 315, "symmetry": "B2g", "relative_intensity": null, "raman_active": true, "kinetic_energy": "P 97%"}, {"frequency_cm-1": 324, "symmetry": "Ag", "relative_intensity": null, "raman_active": true, "kinetic_energy": "P 91%"}, {"frequency_cm-1": 328, "symmetry": "B1g", "relative_intensity": null, "raman_active": true, "kinetic_energy": "P 100%"}, {"frequency_cm-1": 342, "symmetry": "Ag", "relative_intensity": null, "raman_active": true, "kinetic_energy": "P 97%"}, {"frequency_cm-1": 346, "symmetry": "B3u (∥ a)", "relative_intensity": 7, "raman_active": false, "kinetic_energy": "P 81%"}, {"frequency_cm-1": 359, "symmetry": "B1u (∥ c)", "relative_intensity": 27, "raman_active": false, "kinetic_energy": "P 84%"}, {"frequency_cm-1": 368, "symmetry": "B2g", "relative_intensity": null, "raman_active": true, "kinetic_energy": "P 99%", "motion": "stretches Si–P"}, {"frequency_cm-1": 385, "symmetry": "Au", "relative_intensity": null, "raman_active": false, "kinetic_energy": "Al 58%, P 41%"}, {"frequency_cm-1": 394, "symmetry": "B1u (∥ c)", "relative_intensity": 7, "raman_active": false, "kinetic_energy": "P 53%, Al 44%"}, {"frequency_cm-1": 396, "symmetry": "B2u (∥ b)", "relative_intensity": 0, "raman_active": false, "kinetic_energy": "Al 65%, P 33%"}, {"frequency_cm-1": 401, "symmetry": "B3u (∥ a)", "relative_intensity": 64, "raman_active": false, "kinetic_energy": "Al 61%, P 34%"}, {"frequency_cm-1": 436, "symmetry": "B1u (∥ c)", "relative_intensity": 2, "raman_active": false, "kinetic_energy": "Si 52%, P 45%", "motion": "stretches Si–P"}, {"frequency_cm-1": 445, "symmetry": "B2g", "relative_intensity": null, "raman_active": true, "kinetic_energy": "Si 57%, P 43%", "motion": "stretches Si–P"}, {"frequency_cm-1": 457, "symmetry": "B3u (∥ a)", "relative_intensity": 70, "raman_active": false, "kinetic_energy": "Si 49%, P 46%", "motion": "stretches Si–P"}, {"frequency_cm-1": 463, "symmetry": "Ag", "relative_intensity": null, "raman_active": true, "kinetic_energy": "P 56%, Si 44%", "motion": "stretches Si–P"}, {"frequency_cm-1": 467, "symmetry": "B1g", "relative_intensity": null, "raman_active": true, "kinetic_energy": "P 99%", "motion": "stretches P–P"}, {"frequency_cm-1": 469, "symmetry": "B3g", "relative_intensity": null, "raman_active": true, "kinetic_energy": "P 90%", "motion": "stretches P–P"}, {"frequency_cm-1": 474, "symmetry": "Ag", "relative_intensity": null, "raman_active": true, "kinetic_energy": "P 89%", "motion": "stretches P–P"}, {"frequency_cm-1": 477, "symmetry": "B3u (∥ a)", "relative_intensity": 19, "raman_active": false, "kinetic_energy": "Si 53%, P 46%", "motion": "stretches Si–P"}, {"frequency_cm-1": 483, "symmetry": "B2u (∥ b)", "relative_intensity": 100, "raman_active": false, "kinetic_energy": "Si 57%, P 42%", "motion": "stretches Si–P"}, {"frequency_cm-1": 484, "symmetry": "B1u (∥ c)", "relative_intensity": 62, "raman_active": false, "kinetic_energy": "Si 57%, P 43%", "motion": "stretches Si–P"}, {"frequency_cm-1": 484, "symmetry": "B2g", "relative_intensity": null, "raman_active": true, "kinetic_energy": "P 94%", "motion": "stretches P–P"}, {"frequency_cm-1": 487, "symmetry": "Au", "relative_intensity": null, "raman_active": false, "kinetic_energy": "Si 60%, P 40%", "motion": "stretches Si–P"}, {"frequency_cm-1": 496, "symmetry": "B3g", "relative_intensity": null, "raman_active": true, "kinetic_energy": "P 52%, Si 48%", "motion": "stretches Si–P"}, {"frequency_cm-1": 497, "symmetry": "Ag", "relative_intensity": null, "raman_active": true, "kinetic_energy": "P 55%, Si 45%", "motion": "stretches Si–P"}, {"frequency_cm-1": 501, "symmetry": "B1g", "relative_intensity": null, "raman_active": true, "kinetic_energy": "Si 56%, P 44%", "motion": "stretches Si–P"}, {"frequency_cm-1": 514, "symmetry": "B2g", "relative_intensity": null, "raman_active": true, "kinetic_energy": "Si 52%, P 48%", "motion": "stretches Si–P"}]}, "ground_state": {"method": "r²SCAN", "program": "dft", "energy_above_hull_meV_per_atom": 12, "magnetic_order": "none"}, "notes_on_the_results": {"notes": ["The second strongest line, at 265 cm⁻¹, is 92% as strong as the strongest, so a small error could make them change places.", "The Born charges, as means over directions and each element's atoms, are 3.27 for Al, 2.20 for Si and −1.82 for P. A line's dipole needn't follow from the mean Born charges, since their principal values run from 2.68 to 3.84 for Al, from 1.74 to 2.92 for Si and from −2.92 to −1.05 for P.", "The remaining notes are on the crystal's structure and ground state.", "At its size, the gap in r²SCAN is typically 20 to 40% too narrow, by our tests, and can be under half the real one."]}, "run_times": {"this_property": ["r²SCAN DFPT Γ-point phonons, permittivity and Born charges with their ground state (20 atoms, 48 k-points, 280-point k-mesh for the density and further k-points of its own for the field's response): 88 s on 16 vCPUs (AMD EPYC)."]}}